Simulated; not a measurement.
{"material": "amorphous SiO₂/largely crystalline HfO₂ with an oxide layer of 75% Ba and 25% Lu", "family": "dipole layers between amorphous silica and largely crystalline hafnia", "design": {"dopant": "Ba", "codopant": "Lu", "share": 25}, "added_cations_1e14_per_cm2": {"Ba": 5.44, "Lu": 1.81}, "method": "Learned potentials made this structure. NEP89 quenched the two films, and PET-MAD relaxed them, and then, with every mass set to 25 u, melted the middle of the stack at 5000 K, held it at 3200 K for 4.5 ps, cooled it to 1400 K in 9 ps and then to 100 K, and relaxed it. r²SCAN at 500 eV (PAW, Γ point, dipole correction) then relaxed it for up to 12 steps, towards 0.12 eV/Å. Atoms tagged 0 stayed where the potentials put them, and those tagged 2 moved as one body. The undoped stacks' and crystalline oxides' values were calculated beforehand in the DFT code, with the same PAW files. A threshold shift is the vacuum step of a blank, which is the same stack with a layer of HfO₂, less this stack's.", "check_against_measurements": "This method missed its check: for six elements, differences between mean shifts were 0.32 V off, where 0.25 was allowed and predicting no change gives 0.44. That supports a large change's direction, and not its size. The other quantities are unchecked. No measured shift was compared for Ba. No measured shift was compared for Lu.", "limits": "There is no silicon channel, gate metal or fixed charge, and the layer was put at the interface by hand. The potentials have no explicit long-range electrostatics. PET-MAD's energies favour large dipoles more than r²SCAN's do, so it probably exaggerates differences between layers. The slab's free faces can set its gap. The melt's height is fixed by an assumed volume for each oxide, which the added thickness mostly repeats.", "note": "This is one small glass. Its step scatters from glass to glass by 0.6 to 1.2 V, depending on the layer, so only the mean of many is a prediction. A state's shares are as the DFT code divides it among the atoms, and another division would give other shares.", "zero_of_the_shifts": "The blank only adds HfO₂ to HfO₂, which should shift nothing, yet its vacuum step lies 0.26 ± 0.05 V from that of the stack with no layer, for an unknown cause. So the zero of these shifts is unsure by about that much, and those from the blank were mostly more negative than the measured ones.", "threshold_shift_of_all_cells_V": {"mean": -1.091, "standard_error": 0.083, "cells": 128, "mean_from_the_stack_with_no_layer": -0.827}, "r2SCAN": {"vacuum_step_hafnia_less_silica_eV": -0.063, "slab_gap_eV": 3.71, "highest_filled_state_shares": {"Si": 0.0, "O": 0.95, "Hf": 0.05, "Ba": 0.0, "Lu": 0.0}, "lowest_empty_state_shares": {"Si": 0.13, "O": 0.61, "Hf": 0.06, "Ba": 0.18, "Lu": 0.01}, "threshold_shift_V": -1.789, "largest_force_left_eV_per_angstrom": 0.08, "dopants": {"Ba": {"effective_coordination_number": 5.12, "oxygen_bond_angstrom": 2.686, "share_of_its_oxygens_on_Si": 0.5, "share_of_its_oxygens_on_Hf": 0.5}, "Lu": {"effective_coordination_number": 5.17, "oxygen_bond_angstrom": 2.187, "share_of_its_oxygens_on_Si": 0.36, "share_of_its_oxygens_on_Hf": 0.45}}, "Si_O_Si_bridges": 43, "oxygens_on_one_Si": 10, "O_O_bonds": 0}, "structure_from_the_learned_potentials": {"cell_angstrom": [10.5, 10.5, 30.0], "elements": "Si Si Si O O O O O Si O O O O O O O O O Si O Si O O O Si O O O O O Si O Si O O Si Si O Si Si Si O O O Si O O O Si O O Si O Si Si O O O O O O O O Si O O O Si Si O Si Si Hf O O Hf Hf O Hf O O O O O O Hf O Hf O Hf Hf O O Hf Hf O O O O Hf O O Hf O O O O Hf Hf Hf O Hf O O O O O Hf O O O O O Hf O Hf Hf O Hf O O O Hf O Hf O O O O O Hf O O O Ba O Ba Ba O O O O Lu Ba O O O O Ba Ba Lu", "tags": "10100011001001011011010010101011010110001111011001101101000110010101100012212221222112122222121212221112112111221111212111212122111122222121112111111111111111111", "positions_angstrom": [[5.34, 9.225, 11.069], [5.356, 6.507, 6.067], [5.454, 1.627, 9.445], [4.18, 5.397, 5.906], [1.628, 4.806, 5.835], [1.114, 8.47, 8.001], [4.86, 2.637, 10.584], [5.458, 4.346, 12.483], [8.049, 5.33, 6.279], [6.78, 2.412, 8.732], [9.015, 1.492, 13.851], [6.089, 2.103, 6.215], [2.906, 4.525, 8.13], [9.264, 3.986, 14.663], [0.042, 10.028, 6.202], [6.925, 2.827, 13.951], [4.407, 5.209, 10.184], [6.75, 5.894, 5.474], [3.092, 5.57, 9.289], [6.373, 9.073, 12.266], [1.043, 8.726, 6.409], [5.584, 8.103, 9.911], [2.514, 9.02, 5.85], [9.442, 9.755, 8.535], [0.792, 1.188, 9.735], [4.476, 9.098, 7.753], [4.607, 7.262, 13.504], [7.927, 3.803, 6.787], [0.625, 0.359, 12.885], [8.487, 1.21, 6.984], [9.763, 3.788, 10.98], [2.232, 1.486, 10.241], [0.017, 8.71, 9.159], [8.59, 3.489, 12.072], [3.513, 2.834, 6.193], [8.458, 3.018, 13.619], [0.193, 3.686, 15.419], [0.571, 7.324, 5.749], [4.574, 1.642, 6.566], [4.758, 7.742, 8.587], [4.462, 4.037, 11.29], [10.211, 2.301, 10.442], [5.579, 0.226, 10.334], [6.186, 5.227, 14.768], [0.358, 5.767, 6.188], [0.371, 4.543, 11.975], [0.565, 9.925, 10.192], [5.62, 6.753, 7.65], [9.351, 6.058, 8.713], [1.759, 5.566, 10.167], [9.214, 4.836, 9.829], [4.083, 9.208, 6.172], [2.208, 6.603, 12.48], [1.83, 5.198, 11.735], [9.804, 0.37, 7.406], [9.708, 7.397, 9.623], [4.896, 7.964, 5.448], [0.142, 5.61, 7.808], [4.504, 1.344, 8.171], [4.5, 2.923, 14.638], [2.476, 8.768, 13.904], [0.369, 1.413, 8.111], [4.37, 0.25, 5.749], [3.294, 7.881, 12.859], [9.456, 5.36, 5.452], [1.105, 5.02, 15.522], [3.315, 7.041, 8.754], [0.095, 1.087, 14.165], [5.682, 3.878, 14.051], [8.207, 6.273, 7.599], [3.06, 4.377, 6.507], [7.349, 2.369, 7.196], [6.644, 8.065, 19.6], [9.906, 5.305, 24.496], [6.409, 8.112, 24.551], [9.939, 7.671, 18.832], [1.159, 9.263, 24.12], [9.908, 0.055, 24.497], [8.156, 4.012, 24.125], [1.109, 0.733, 18.632], [1.158, 7.793, 22.73], [1.156, 5.269, 22.538], [2.906, 5.305, 24.491], [0.123, 3.244, 16.98], [6.446, 1.487, 20.826], [2.908, 1.429, 23.022], [4.963, 7.695, 18.663], [8.159, 9.262, 24.125], [6.404, 2.862, 24.552], [6.407, 1.426, 23.027], [1.157, 4.013, 24.12], [8.155, 2.541, 22.738], [2.969, 0.52, 16.135], [2.908, 6.679, 23.022], [8.082, 5.229, 20.356], [4.666, 0.018, 22.539], [0.864, 6.186, 18.589], [2.908, 8.115, 24.547], [4.663, 5.269, 22.54], [4.658, 4.013, 24.122], [1.633, 3.778, 19.242], [2.63, 6.413, 20.734], [1.452, 10.39, 20.479], [8.158, 7.792, 22.736], [8.097, 6.569, 18.746], [9.716, 3.984, 20.336], [8.157, 5.266, 22.541], [2.907, 7.554, 19.063], [1.946, 4.74, 17.447], [1.295, 10.183, 16.992], [4.66, 7.793, 22.733], [9.905, 1.427, 23.024], [0.937, 8.59, 19.794], [6.266, 2.075, 16.739], [8.6, 8.968, 19.6], [6.581, 6.529, 20.89], [8.157, 0.017, 22.542], [6.513, 2.103, 18.713], [6.407, 5.303, 24.499], [10.026, 0.934, 20.826], [6.426, 10.281, 18.805], [3.54, 3.656, 17.114], [1.156, 0.018, 22.538], [8.044, 0.156, 20.431], [9.911, 8.114, 24.548], [4.752, 0.182, 20.336], [4.661, 9.263, 24.122], [1.155, 2.542, 22.73], [0.968, 5.207, 20.473], [6.712, 8.156, 15.668], [10.146, 8.716, 17.157], [9.843, 6.498, 20.821], [6.409, 6.676, 23.025], [4.658, 2.543, 22.732], [9.907, 6.678, 23.023], [6.408, 0.053, 24.5], [2.909, 0.055, 24.49], [8.434, 1.42, 18.768], [2.906, 2.865, 24.546], [3.312, 9.342, 20.024], [4.26, 2.003, 16.54], [2.954, 1.169, 20.944], [9.908, 2.864, 24.549], [6.32, 9.345, 21.04], [0.274, 7.478, 14.62], [2.95, 4.014, 11.958], [7.971, 10.192, 16.451], [4.266, 8.545, 15.883], [4.548, 1.537, 18.675], [2.308, 8.613, 17.411], [6.95, 3.994, 19.201], [8.752, 7.9, 13.364], [6.776, 7.303, 13.814], [8.798, 9.873, 11.875], [0.005, 0.165, 15.484], [3.783, 8.935, 11.603], [3.269, 6.186, 17.53], [0.882, 2.488, 14.518], [3.0, 1.026, 12.544], [5.798, 5.476, 17.269], [10.321, 2.445, 19.025]]}, "structure_after_r2SCAN": {"cell_angstrom": [10.5, 10.5, 30.0], "elements": "Si Si Si O O O O O Si O O O O O O O O O Si O Si O O O Si O O O O O Si O Si O O Si Si O Si Si Si O O O Si O O O Si O O Si O Si Si O O O O O O O O Si O O O Si Si O Si Si Hf O O Hf Hf O Hf O O O O O O Hf O Hf O Hf Hf O O Hf Hf O O O O Hf O O Hf O O O O Hf Hf Hf O Hf O O O O O Hf O O O O O Hf O Hf Hf O Hf O O O Hf O Hf O O O O O Hf O O O Ba O Ba Ba O O O O Lu Ba O O O O Ba Ba Lu", "tags": "10100011001001011011010010101011010110001111011001101101000110010101100012212221222112122222121212221112112111221111212111212122111122222121112111111111111111111", "positions_angstrom": [[5.328, 9.241, 11.05], [5.356, 6.507, 6.067], [5.443, 1.648, 9.45], [4.18, 5.397, 5.906], [1.628, 4.806, 5.835], [1.114, 8.47, 8.001], [4.869, 2.665, 10.59], [5.408, 4.438, 12.49], [8.049, 5.33, 6.279], [6.78, 2.412, 8.732], [8.942, 1.639, 13.883], [6.089, 2.103, 6.215], [2.906, 4.525, 8.13], [9.11, 4.173, 14.616], [0.042, 10.028, 6.202], [6.826, 2.926, 13.945], [4.397, 5.221, 10.176], [6.75, 5.894, 5.474], [3.08, 5.573, 9.293], [6.353, 9.121, 12.254], [1.043, 8.726, 6.409], [5.596, 8.114, 9.898], [2.514, 9.02, 5.85], [9.442, 9.755, 8.535], [0.776, 1.201, 9.738], [4.476, 9.098, 7.753], [4.534, 7.389, 13.581], [7.927, 3.803, 6.787], [0.592, 0.651, 12.864], [8.487, 1.21, 6.984], [9.733, 3.8, 10.973], [2.225, 1.501, 10.21], [0.017, 8.71, 9.159], [8.526, 3.528, 12.033], [3.513, 2.834, 6.193], [8.354, 3.144, 13.601], [0.014, 3.948, 15.439], [0.571, 7.324, 5.749], [4.574, 1.642, 6.566], [4.758, 7.742, 8.587], [4.441, 4.064, 11.298], [10.183, 2.314, 10.426], [5.566, 0.244, 10.32], [6.132, 5.36, 14.779], [0.358, 5.767, 6.188], [0.34, 4.557, 11.951], [0.549, 9.929, 10.204], [5.62, 6.753, 7.65], [9.351, 6.058, 8.713], [1.742, 5.582, 10.159], [9.188, 4.838, 9.81], [4.083, 9.208, 6.172], [2.208, 6.626, 12.46], [1.802, 5.221, 11.734], [9.804, 0.37, 7.406], [9.716, 7.394, 9.613], [4.896, 7.964, 5.448], [0.142, 5.61, 7.808], [4.504, 1.344, 8.171], [4.389, 3.087, 14.623], [2.386, 8.903, 13.786], [0.369, 1.413, 8.111], [4.37, 0.25, 5.749], [3.239, 7.934, 12.842], [9.456, 5.36, 5.452], [0.872, 5.318, 15.552], [3.315, 7.041, 8.754], [0.049, 1.33, 14.17], [5.607, 4.011, 14.077], [8.207, 6.273, 7.599], [3.06, 4.377, 6.507], [7.349, 2.369, 7.196], [6.436, 8.502, 19.583], [9.701, 5.782, 24.507], [6.204, 8.588, 24.562], [9.728, 8.066, 18.882], [0.954, 9.74, 24.131], [9.703, 0.532, 24.508], [7.952, 4.489, 24.136], [0.929, 1.14, 18.653], [0.953, 8.27, 22.74], [0.951, 5.745, 22.549], [2.701, 5.782, 24.502], [-0.121, 3.53, 16.997], [6.248, 1.917, 20.829], [2.703, 1.906, 23.032], [4.769, 8.13, 18.604], [7.955, 9.739, 24.135], [6.2, 3.339, 24.563], [6.202, 1.903, 23.038], [0.952, 4.49, 24.13], [7.95, 3.018, 22.749], [2.836, 0.775, 16.199], [2.703, 7.156, 23.032], [7.864, 5.671, 20.377], [4.461, 0.495, 22.55], [0.619, 6.562, 18.582], [2.704, 8.592, 24.558], [4.458, 5.746, 22.551], [4.453, 4.489, 24.133], [1.431, 4.174, 19.274], [2.413, 6.854, 20.729], [1.266, 10.811, 20.498], [7.953, 8.269, 22.746], [7.882, 6.982, 18.753], [9.503, 4.428, 20.347], [7.952, 5.742, 22.552], [2.729, 7.955, 19.062], [1.734, 5.086, 17.482], [1.13, 10.489, 17.068], [4.455, 8.27, 22.744], [9.7, 1.903, 23.035], [0.767, 9.021, 19.744], [6.084, 2.548, 16.768], [8.393, 9.386, 19.622], [6.378, 6.99, 20.899], [7.952, 0.493, 22.553], [6.335, 2.534, 18.732], [6.202, 5.78, 24.509], [9.824, 1.368, 20.835], [6.231, 10.694, 18.799], [3.253, 3.967, 16.98], [0.951, 0.495, 22.548], [7.845, 0.574, 20.454], [9.706, 8.591, 24.558], [4.547, 0.627, 20.354], [4.456, 9.74, 24.133], [0.95, 3.018, 22.741], [0.757, 5.626, 20.489], [6.575, 8.435, 15.669], [9.916, 9.114, 17.209], [9.647, 6.95, 20.832], [6.204, 7.153, 23.036], [4.453, 3.02, 22.743], [9.702, 7.154, 23.034], [6.203, 0.53, 24.511], [2.704, 0.532, 24.501], [8.233, 1.824, 18.773], [2.701, 3.342, 24.556], [3.118, 9.79, 19.961], [4.071, 2.319, 16.579], [2.751, 1.6, 20.95], [9.703, 3.341, 24.56], [6.111, 9.777, 21.039], [0.211, 7.796, 14.787], [2.915, 4.023, 11.927], [7.823, 10.551, 16.472], [4.119, 8.874, 15.872], [4.362, 1.969, 18.687], [2.088, 8.848, 17.312], [6.737, 4.425, 19.237], [8.713, 8.088, 13.456], [6.713, 7.459, 13.875], [8.799, 9.983, 11.924], [-0.017, 0.347, 15.441], [3.775, 8.935, 11.557], [3.101, 6.467, 17.649], [0.759, 2.749, 14.584], [2.996, 1.036, 12.523], [5.615, 5.816, 17.273], [10.118, 2.838, 19.072]]}, "run_times": ["melt and quench of 2 cells with the learned potential PET-MAD, 64 runs (161 atoms): 1,954 to 5,116 s each on 4 vCPUs (AMD EPYC, Intel Xeon).", "r²SCAN relaxation, 128 runs (161 atoms): 110 to 1,022 s each on 16 vCPUs (AMD EPYC, Intel Xeon).", "HSE06 single point, 4 runs (161 atoms): 421 to 685 s each on 16 vCPUs (AMD EPYC, Intel Xeon)."]}